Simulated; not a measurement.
{"fragment": "CFO", "formula": "COF", "face": "Mo(110)", "about": "Part of a network of reactions for the thermal atomic layer deposition of Mo on itself. The slab was cut from the crystal at rev-vdW-DF2's lattice (a = 3.149 Å), and is 6.7 Å thick, with its lowest 50% of atoms held. In rev-vdW-DF2's tests of this slab with Cl, CO and an adatom, a finer k-mesh than the energies' moved an energy of adsorption by up to 0.03 eV (1.5%), a wider cell (where the site was the same) by 0.02 eV (0.8%), and more held layers by 0.02 eV (0.9%), where the percentages are of those energies' mean size. ", "method": "Plane-wave PAW DFT. rev-vdW-DF2 made the structures and vibrations, from starts that learned potentials proposed, and r²SCAN+rVV10, optB88-vdW and RPBE are single points on those structures. optB88-vdW is close kin to rev-vdW-DF2, so their agreement shows little, and RPBE has no dispersion, so it binds large fragments too weakly. A star marks what is adsorbed. Each fragment is alone in its cell on a clean face, where a film that grows is crowded and rough. Energies are electronic, with no zero-point energy unless they say so. The slab is Mo64, with its lowest 32 atoms held, in a cell of 1.12 nm² by 22.5 Å, with a dipole correction. Its k-mesh is 2×2 shifted for structures and 3×3 for energies, which are extrapolated from a Gaussian smearing of 0.2 eV. Each energy had a search for lower electronic states. rev-vdW-DF2's also tested for a magnet, and the other methods have spin only where it found one. Free molecules and solids were relaxed in rev-vdW-DF2 too, in cells and meshes of their own, and each method has one cutoff for them and the slab. Atoms count as bonded within 1.22 times the sum of their covalent radii plus 0.1 Å, and hollows of different stacking aren't told apart. Wavenumbers are with the slab held still, so by the reduced mass the stretch of a bond to one of its atoms is too low, by up to about half where that atom is much the lighter.", "search": "The learned potential PET-MAD relaxed 112 starts, which were made by docking it at random sites. It then tried 64 changes to the lowest. Another learned potential relaxed 144 more starts. DFT relaxed 3 of the proposed structures.", "known_errors": ["Against 9 binding energies of H, O and small molecules on Ru, Rh and Ir, derived from measurements, the mean absolute error was 0.33 eV (29% of the mean size) in rev-vdW-DF2, 0.49 (43%) in r²SCAN+rVV10, 0.33 (29%) in optB88-vdW and 0.29 (25%) in RPBE. In rev-vdW-DF2, all of them were too strong. RPBE's error is mostly that of NH₃ and two alkanes, which it binds too weakly or not at all. In rev-vdW-DF2, 7 differences between them of over 0.2 eV (0.61 on average) were 25% off, and 100% had the right sign. So rev-vdW-DF2 missed our pass mark (0.2 eV and 25%, with differences under 50% off and 85% right in sign). Trends between faces are barely tested. No measured case had a halogen, a precursor or a large ligand, or was on Mo or a compound.", "A random 75 early fragments were searched again, about three times as hard and from another seed. In rev-vdW-DF2 that found a state over 0.1 eV lower (3% of a mean formation energy) in 6 of them, by at most 0.8 eV. The larger ones among them had had about 50 to 65 starts on PET-MAD, where later ones have 112."], "first_starts_that_became_something_else_on_PET-MAD": {"CO* + F*": 37}, "formation_energy_eV": {"reaction": "H2O(g) + CH4(g) + HF(g) → CFO* + 3.5 H2(g)", "rev-vdW-DF2": 0.79, "r²SCAN+rVV10": 0.83, "optB88-vdW": 0.73, "RPBE": 1.68, "range": "0.95 eV, 94% of their mean size (0.10 eV without RPBE)", "signs": "agree"}, "in_rev-vdW-DF2": {"bonded": "O to 3 Mo; C to 3 Mo", "bonds_to_the_slab_Å": {"O1–Mo(s)": [2.18, 2.33, 2.33], "C2–Mo(s)": [2.15, 2.35, 2.35]}, "own_bonds_Å": {"O1–C2": 1.37, "C2–F3": 1.36}, "bader_charge_e": -1.16, "bader_charges_e": {"O1": -1.12, "C2": 0.59, "F3": -0.63}, "work_function_eV": {"clean": 4.84, "with_it": 4.99}, "d_band_centre_of_the_bonded_atoms_when_clean_eV": -0.21, "largest_move_of_a_slab_atom_Å": 0.09, "wavenumbers_cm-1": "95 153 168 232 292 433 631 959 1023", "poses_and_their_eV_above_it_on_the_structures_mesh": [["O to 3 Mo; C to 3 Mo", 0.0], ["O to 2 Mo; C to 3 Mo", 0.03]], "structure_Å": "O1 0.00 0.00 1.51; C2 1.11 -0.79 1.58; F3 1.43 -1.01 2.88; Mo(s) -0.38 -1.76 0.04; Mo(s) -1.30 0.92 0.03; Mo(s) 1.53 0.94 0.03; Mo(s) 2.37 -1.68 0.08"}, "run_times": ["a search for a fragment's poses with the learned potential PET-MAD (67 atoms): 305 s on 16 vCPUs (AMD EPYC).", "relaxations with a learned potential, and not DFT (67 atoms): 21 s on one shared H100.", "rev-vdW-DF2 relaxation of a slab, 4 runs (64 to 67 atoms): 29 to 151 s each on 16 vCPUs (AMD EPYC).", "rev-vdW-DF2 single point on a slab, with a search for lower electronic states, 4 runs (64 to 67 atoms): 19 to 335 s each on 16 vCPUs (AMD EPYC).", "r²SCAN+rVV10 single point on a slab, with a search for lower electronic states, 2 runs (64 to 67 atoms): 123 to 162 s each on 16 vCPUs (AMD EPYC).", "optB88-vdW single point on a slab, with a search for lower electronic states, 2 runs (64 to 67 atoms): 37 to 76 s each on 16 vCPUs (AMD EPYC).", "RPBE single point on a slab, with a search for lower electronic states, 2 runs (64 to 67 atoms): 32 to 43 s each on 16 vCPUs (AMD EPYC).", "rev-vdW-DF2 force constants of an adsorbate by finite differences in the DFT code (67 atoms): 292 s on 16 vCPUs (AMD EPYC)."]}